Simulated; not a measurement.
{"material": "amorphous SiO₂/largely crystalline HfO₂ with an oxide layer of 75% Nb and 25% Mo", "family": "dipole layers between amorphous silica and largely crystalline hafnia", "design": {"dopant": "Mo", "codopant": "Nb", "share": 75}, "added_cations_1e14_per_cm2": {"Mo": 1.81, "Nb": 5.44}, "method": "Learned potentials made this structure. NEP89 quenched the two films, and PET-MAD relaxed them, and then, with every mass set to 25 u, melted the middle of the stack at 5000 K, held it at 3200 K for 4.5 ps, cooled it to 1400 K in 9 ps and then to 100 K, and relaxed it. r²SCAN at 500 eV (PAW, Γ point, dipole correction) then relaxed it for up to 12 steps, towards 0.12 eV/Å. Atoms tagged 0 stayed where the potentials put them, and those tagged 2 moved as one body. The undoped stacks' and crystalline oxides' values were calculated beforehand in the DFT code, with the same PAW files. A threshold shift is the vacuum step of a blank, which is the same stack with a layer of HfO₂, less this stack's.", "check_against_measurements": "This method missed its check: for six elements, differences between mean shifts were 0.32 V off, where 0.25 was allowed and predicting no change gives 0.44. That supports a large change's direction, and not its size. The other quantities are unchecked. No measured shift was compared for Mo. No measured shift was compared for Nb.", "limits": "There is no silicon channel, gate metal or fixed charge, and the layer was put at the interface by hand. The potentials have no explicit long-range electrostatics. PET-MAD's energies favour large dipoles more than r²SCAN's do, so it probably exaggerates differences between layers. The slab's free faces can set its gap. The melt's height is fixed by an assumed volume for each oxide, which the added thickness mostly repeats.", "note": "This is one small glass. Its step scatters from glass to glass by 0.6 to 1.2 V, depending on the layer, so only the mean of many is a prediction. A state's shares are as the DFT code divides it among the atoms, and another division would give other shares.", "zero_of_the_shifts": "The blank only adds HfO₂ to HfO₂, which should shift nothing, yet its vacuum step lies 0.26 ± 0.05 V from that of the stack with no layer, for an unknown cause. So the zero of these shifts is unsure by about that much, and those from the blank were mostly more negative than the measured ones. This layer's mean shift is negative from the blank and positive from the stack with no layer, so the calculation doesn't show which way it moves a threshold.", "threshold_shift_of_all_cells_V": {"mean": -0.178, "standard_error": 0.065, "cells": 124, "mean_from_the_stack_with_no_layer": 0.084}, "r2SCAN": {"vacuum_step_hafnia_less_silica_eV": -1.949, "slab_gap_eV": 2.673, "highest_filled_state_shares": {"O": 0.95, "Si": 0.03, "Hf": 0.0, "Nb": 0.01, "Mo": 0.0}, "lowest_empty_state_shares": {"O": 0.37, "Si": 0.01, "Hf": 0.02, "Nb": 0.22, "Mo": 0.38}, "threshold_shift_V": 0.532, "largest_force_left_eV_per_angstrom": 0.111, "dopants": {"Mo": {"effective_coordination_number": 4.37, "oxygen_bond_angstrom": 1.816, "share_of_its_oxygens_on_Si": 0.11, "share_of_its_oxygens_on_Hf": 0.33}, "Nb": {"effective_coordination_number": 4.4, "oxygen_bond_angstrom": 1.909, "share_of_its_oxygens_on_Si": 0.42, "share_of_its_oxygens_on_Hf": 0.29}}, "Si_O_Si_bridges": 41, "oxygens_on_one_Si": 15, "O_O_bonds": 0}, "structure_from_the_learned_potentials": {"cell_angstrom": [10.5, 10.5, 30.0], "elements": "O O O O O O Si O O O O O Si Si O O Si O O Si O O Si Si O O O Si O Si Si O O O O O Si O O O Si O O Si Si Si O Si Si Si Si Si O O Si Si O O O O O Si O O Si O O O O O O O Hf O Hf Hf O Hf Hf Hf O Hf O O O O O O O Hf Hf O Hf Hf O O O O Hf O O O Hf O O O O Hf O O O O O Hf O O O Hf Hf Hf O Hf O O O Hf Hf O O O O O O O O O O Hf Hf O O O Hf O O O O O O O O Nb O Nb Mo Nb Nb O O O O O O O Nb Mo O O Nb O O O O", "tags": "11011101000011110100001111110101011001101010001011111001111110011000000121112121222212212121211121221121211211122111211112222122112212222121112211111111111111111111111111111", "positions_angstrom": [[8.969, 3.753, 10.903], [1.814, 0.316, 13.411], [5.738, 10.232, 6.298], [5.403, 8.279, 13.778], [6.874, 6.222, 13.264], [4.644, 2.162, 10.006], [6.43, 6.566, 7.527], [1.084, 6.783, 11.999], [1.25, 0.537, 7.412], [0.655, 1.933, 5.291], [3.642, 8.702, 6.737], [6.142, 5.999, 9.048], [5.272, 5.97, 19.555], [4.801, 6.294, 9.948], [10.037, 1.354, 9.11], [7.859, 2.769, 16.147], [0.728, 7.141, 7.928], [2.173, 1.805, 9.507], [9.621, 7.134, 5.381], [8.644, 1.46, 8.266], [10.139, 5.967, 7.685], [3.02, 0.403, 5.619], [6.066, 7.42, 12.552], [8.595, 1.007, 12.544], [7.034, 8.422, 11.708], [7.592, 1.515, 11.391], [9.51, 8.074, 10.648], [1.134, 5.59, 13.089], [0.461, 9.756, 5.186], [3.912, 8.533, 14.324], [0.999, 1.764, 8.448], [5.022, 6.882, 11.437], [2.16, 6.698, 7.275], [1.124, 7.321, 9.463], [4.091, 4.832, 10.19], [4.944, 6.432, 6.812], [1.363, 0.512, 5.795], [7.651, 2.517, 9.0], [9.038, 9.989, 12.383], [7.773, 0.113, 8.04], [3.588, 0.998, 9.65], [8.379, 9.39, 5.869], [0.711, 4.219, 12.29], [7.14, 9.61, 6.926], [4.124, 10.233, 6.676], [3.674, 7.267, 7.447], [6.348, 3.806, 10.98], [10.28, 2.947, 6.276], [0.606, 7.839, 10.88], [8.624, 8.501, 11.928], [2.377, 9.915, 12.152], [7.621, 2.921, 10.553], [8.794, 4.239, 13.45], [0.056, 8.493, 7.332], [9.87, 8.713, 5.879], [4.759, 3.515, 10.888], [7.846, 1.212, 13.978], [1.191, 9.295, 11.258], [2.032, 1.033, 17.194], [5.587, 0.106, 17.405], [9.898, 1.967, 12.568], [9.252, 5.818, 6.329], [8.962, 2.128, 6.814], [3.072, 8.66, 12.946], [9.75, 3.562, 12.315], [9.746, 4.379, 5.685], [3.961, 7.389, 9.042], [6.796, 8.162, 7.59], [7.65, 5.815, 6.734], [4.055, 0.388, 8.169], [0.745, 3.134, 7.591], [3.389, 0.069, 10.999], [5.228, 6.72, 23.284], [0.007, 4.528, 19.251], [5.231, 0.413, 19.484], [8.78, 5.696, 19.363], [5.228, 2.836, 24.757], [7.012, 8.263, 20.729], [3.478, 4.132, 24.387], [1.738, 0.436, 19.38], [1.728, 2.837, 24.76], [6.979, 9.384, 24.385], [10.478, 0.354, 22.999], [6.978, 2.883, 22.803], [5.185, 2.865, 17.149], [5.231, 8.089, 24.755], [5.228, 0.029, 24.809], [5.191, 6.926, 21.107], [3.476, 2.882, 22.802], [1.608, 5.711, 19.496], [3.478, 9.383, 24.385], [3.069, 4.668, 16.224], [6.976, 4.133, 24.387], [10.478, 3.131, 20.716], [1.813, 1.75, 21.056], [1.773, 4.312, 21.055], [3.478, 0.355, 22.995], [3.476, 9.723, 19.14], [8.726, 6.719, 23.285], [10.482, 8.133, 22.799], [10.46, 7.076, 19.284], [8.752, 1.772, 21.152], [10.478, 9.38, 24.386], [0.899, 9.238, 15.987], [3.479, 5.605, 22.998], [2.824, 4.153, 18.757], [5.171, 1.88, 21.121], [1.728, 6.719, 23.283], [2.975, 2.367, 15.154], [10.245, 1.233, 15.396], [7.412, 4.209, 18.545], [8.729, 8.088, 24.756], [8.728, 0.03, 24.814], [6.968, 3.102, 20.612], [10.493, 1.746, 19.26], [5.245, 9.499, 20.982], [10.479, 2.88, 22.805], [8.833, 0.493, 19.478], [10.496, 8.46, 20.72], [3.417, 3.164, 20.635], [1.759, 9.539, 20.954], [5.229, 1.47, 23.284], [3.479, 8.132, 22.8], [1.728, 5.278, 24.81], [5.228, 5.279, 24.812], [3.242, 2.782, 17.243], [1.728, 1.469, 23.287], [8.73, 2.838, 24.76], [7.553, 9.884, 15.557], [5.224, 4.441, 20.286], [8.724, 5.278, 24.813], [6.977, 5.605, 22.997], [1.799, 7.013, 21.091], [6.982, 8.133, 22.799], [1.728, 8.087, 24.754], [6.981, 0.357, 22.997], [1.729, 0.028, 24.812], [3.489, 8.384, 20.686], [10.477, 4.133, 24.389], [3.571, 7.306, 15.385], [8.566, 8.472, 17.804], [8.708, 6.99, 21.115], [8.73, 1.47, 23.288], [10.476, 5.605, 22.999], [1.784, 6.694, 17.546], [5.207, 5.502, 17.801], [0.08, 9.765, 19.089], [3.567, 1.768, 19.114], [8.525, 0.551, 17.436], [6.99, 1.599, 19.347], [5.86, 7.969, 16.838], [3.508, 6.294, 16.946], [2.665, 5.31, 13.592], [1.804, 0.173, 15.404], [6.83, 9.336, 17.125], [8.58, 5.996, 14.202], [3.718, 3.809, 14.143], [9.12, 7.528, 15.462], [8.727, 9.522, 20.905], [8.623, 4.268, 20.847], [6.808, 6.648, 19.381], [4.149, 3.241, 12.375], [3.765, 6.751, 19.189], [9.062, 7.415, 13.015], [10.003, 7.589, 17.006], [8.537, 1.178, 15.718], [5.275, 4.223, 14.911], [3.534, 9.848, 15.225], [6.563, 4.176, 16.834], [7.475, 5.397, 15.756], [0.127, 5.801, 14.32], [9.427, 5.905, 17.394], [6.904, 9.58, 19.147]]}, "structure_after_r2SCAN": {"cell_angstrom": [10.5, 10.5, 30.0], "elements": "O O O O O O Si O O O O O Si Si O O Si O O Si O O Si Si O O O Si O Si Si O O O O O Si O O O Si O O Si Si Si O Si Si Si Si Si O O Si Si O O O O O Si O O Si O O O O O O O Hf O Hf Hf O Hf Hf Hf O Hf O O O O O O O Hf Hf O Hf Hf O O O O Hf O O O Hf O O O O Hf O O O O O Hf O O O Hf Hf Hf O Hf O O O Hf Hf O O O O O O O O O O Hf Hf O O O Hf O O O O O O O O Nb O Nb Mo Nb Nb O O O O O O O Nb Mo O O Nb O O O O", "tags": "11011101000011110100001111110101011001101010001011111001111110011000000121112121222212212121211121221121211211122111211112222122112212222121112211111111111111111111111111111", "positions_angstrom": [[9.047, 3.926, 10.733], [1.975, 0.51, 13.323], [5.738, 10.232, 6.298], [5.603, 8.587, 13.607], [7.035, 6.475, 13.199], [4.669, 2.315, 9.869], [6.43, 6.566, 7.527], [1.262, 7.036, 11.959], [1.25, 0.537, 7.412], [0.655, 1.933, 5.291], [3.642, 8.702, 6.737], [6.142, 5.999, 9.048], [5.547, 6.293, 19.38], [4.836, 6.362, 9.959], [10.036, 1.355, 9.115], [8.158, 3.052, 16.056], [0.728, 7.141, 7.928], [2.185, 1.817, 9.496], [9.621, 7.134, 5.381], [8.644, 1.46, 8.266], [10.139, 5.967, 7.685], [3.02, 0.403, 5.619], [6.231, 7.637, 12.431], [8.758, 1.227, 12.453], [7.198, 8.595, 11.543], [7.698, 1.691, 11.342], [9.67, 8.346, 10.53], [1.306, 5.774, 12.959], [0.461, 9.756, 5.186], [4.126, 8.771, 14.206], [0.999, 1.764, 8.448], [5.144, 7.038, 11.396], [2.16, 6.698, 7.275], [1.19, 7.364, 9.433], [4.1, 4.937, 10.261], [4.944, 6.432, 6.812], [1.363, 0.512, 5.795], [7.662, 2.563, 8.939], [9.158, 10.192, 12.352], [7.773, 0.113, 8.04], [3.646, 1.096, 9.6], [8.379, 9.39, 5.869], [0.822, 4.473, 12.083], [7.14, 9.61, 6.926], [4.124, 10.233, 6.676], [3.674, 7.267, 7.447], [6.418, 3.932, 10.885], [10.28, 2.947, 6.276], [0.748, 8.033, 10.807], [8.776, 8.722, 11.811], [2.529, 10.082, 12.082], [7.697, 3.066, 10.457], [8.941, 4.476, 13.269], [0.056, 8.493, 7.332], [9.87, 8.713, 5.879], [4.839, 3.603, 10.825], [8.05, 1.518, 13.896], [1.367, 9.488, 11.141], [2.272, 1.298, 17.066], [5.881, 0.376, 17.234], [10.056, 2.193, 12.395], [9.252, 5.818, 6.329], [8.962, 2.128, 6.814], [3.197, 8.831, 12.89], [9.875, 3.787, 12.125], [9.746, 4.379, 5.685], [3.961, 7.389, 9.042], [6.796, 8.162, 7.59], [7.65, 5.815, 6.734], [4.055, 0.388, 8.169], [0.745, 3.134, 7.591], [3.58, 0.221, 10.986], [5.517, 7.095, 23.103], [0.288, 4.858, 19.092], [5.522, 0.74, 19.292], [9.052, 6.02, 19.163], [5.516, 3.211, 24.576], [7.299, 8.593, 20.544], [3.767, 4.507, 24.206], [2.01, 0.76, 19.228], [2.017, 3.212, 24.578], [7.268, 9.758, 24.204], [10.767, 0.729, 22.818], [7.267, 3.258, 22.622], [5.438, 3.105, 17.042], [5.519, 8.464, 24.574], [5.517, 0.404, 24.628], [5.471, 7.275, 20.925], [3.765, 3.257, 22.621], [1.874, 6.034, 19.338], [3.767, 9.758, 24.204], [3.315, 4.89, 16.061], [7.265, 4.508, 24.206], [10.754, 3.471, 20.539], [2.088, 2.104, 20.888], [2.062, 4.663, 20.899], [3.767, 0.73, 22.814], [3.755, 10.04, 18.96], [9.015, 7.094, 23.104], [10.77, 8.508, 22.617], [10.754, 7.402, 19.089], [9.032, 2.133, 20.979], [10.767, 9.755, 24.205], [1.143, 9.458, 15.877], [3.768, 5.98, 22.817], [3.11, 4.471, 18.597], [5.458, 2.232, 20.938], [2.017, 7.094, 23.102], [3.239, 2.569, 15.035], [10.514, 1.488, 15.256], [7.674, 4.509, 18.399], [9.017, 8.463, 24.575], [9.016, 0.404, 24.633], [7.253, 3.446, 20.421], [10.769, 2.08, 19.095], [5.529, 9.843, 20.798], [10.768, 3.255, 22.624], [9.114, 0.821, 19.324], [10.776, 8.789, 20.528], [3.699, 3.505, 20.463], [2.044, 9.88, 20.786], [5.518, 1.844, 23.103], [3.768, 8.507, 22.619], [2.017, 5.653, 24.629], [5.516, 5.654, 24.63], [3.495, 3.045, 17.104], [2.017, 1.844, 23.105], [9.018, 3.213, 24.578], [7.879, 10.158, 15.406], [5.493, 4.785, 20.134], [9.013, 5.654, 24.632], [7.266, 5.98, 22.816], [2.083, 7.366, 20.91], [7.27, 8.508, 22.618], [2.017, 8.462, 24.573], [7.269, 0.732, 22.816], [2.018, 0.403, 24.631], [3.776, 8.728, 20.501], [10.766, 4.508, 24.208], [3.846, 7.514, 15.234], [8.827, 8.698, 17.665], [9.003, 7.336, 20.921], [9.019, 1.845, 23.107], [10.765, 5.98, 22.818], [2.064, 6.944, 17.368], [5.475, 5.775, 17.65], [0.35, 10.1, 18.936], [3.831, 2.073, 18.964], [8.796, 0.805, 17.3], [7.278, 1.921, 19.18], [6.162, 8.244, 16.652], [3.775, 6.516, 16.797], [2.83, 5.44, 13.447], [2.041, 0.403, 15.296], [7.132, 9.602, 16.967], [8.773, 6.218, 14.061], [3.96, 4.016, 14.049], [9.334, 7.808, 15.279], [9.005, 9.862, 20.747], [8.9, 4.623, 20.671], [7.079, 6.964, 19.209], [4.328, 3.289, 12.341], [4.055, 7.078, 19.004], [9.255, 7.602, 12.85], [10.26, 7.85, 16.797], [8.808, 1.452, 15.591], [5.54, 4.44, 14.807], [3.77, 10.084, 15.112], [6.813, 4.415, 16.679], [7.716, 5.67, 15.658], [0.31, 5.979, 14.206], [9.741, 6.153, 17.205], [7.198, 9.896, 18.979]]}, "run_times": ["melt and quench of 2 cells with the learned potential PET-MAD, 64 runs (173 atoms): 2,499 to 8,274 s each on 4 vCPUs (AMD EPYC, Intel Xeon).", "r²SCAN relaxation, 127 runs (173 atoms): 129 to 1,338 s each on 16 vCPUs (AMD EPYC, Intel Xeon).", "HSE06 single point, 4 runs (173 atoms): 445 to 1,099 s each on 16 vCPUs (AMD EPYC, Intel Xeon)."]}